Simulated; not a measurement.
{"formula": "Zr6AlSn", "space_group": "P4/mmm", "property": "optical response and colour of a metal", "method": {"name": "r²SCAN", "program": "dft", "known_error": "In our tests on 21 metals, its reflectance near 633 nm missed the measured one by 4 percentage points in the median, but by 19 to 28 in copper, TiN and AuAl₂, and in an earlier test by 38 in VN."}, "notes": ["The spectrum is that of independent particles, without local fields or spin–orbit coupling. The free electrons' damping isn't calculated, but taken as 0.1 eV. The transitions between bands are smeared by 0.1 eV, and their lifetimes, which would smooth peaks and dips, are left out.", "A reflectance is a flat surface's at normal incidence, and the colour is that of its mirror reflection in daylight. They and ε are means over polarisations. The film is free-standing and has that mean ε, and the sunlight is AM1.5G. The sphere is far smaller than the wavelength, and a value for a range is a mean over photon energy.", "The lowest plasmon is taken as the first energy at which ε₁ rises through zero with an ε₂ under 2, or under 5 if that zero is sharp. The strongest peak of energy loss can lie far higher. Over 8 eV ε₁ often grazes zero, so the plasmon can be many eV wide, and another zero could have counted. Its energy hasn't been tested against measurement."], "caution": "The crystal's structure or ground state is in some doubt; see the notes after the results.", "structure": {"cell": {"a": 4.374, "c": 9.032}, "sites": [["Zr", "1a", 0, 0, 0], ["Zr", "1b", 0, 0, 0.5], ["Zr", "4i", 0, 0.5, 0.2406], ["Al", "1c", 0.5, 0.5, 0], ["Sn", "1d", 0.5, 0.5, 0.5]], "relaxed_in": "r²SCAN", "starting_structure": "a guess, made by putting other elements into another crystal's structure, and relaxing or resizing it with learned potentials"}, "values": {"unscreened_plasma_energy_of_free_electrons_eV": 3.08, "least_unscreened_plasma_energy_over_polarisations_eV": 2.93, "polarisation_of_plasmon_and_onset": "none, as they are those of the mean ε", "lowest_plasmon_eV": 15.99, "interband_onset_eV": null, "reflectance_percent": {"450 nm": 56, "550 nm": 54, "633 nm": 54, "650 nm": 55}, "permittivity_at_633_nm": {"ε1": -1.1, "ε2": 20}, "interband_ε2": {"0.5 eV": 92, "0.75 eV": 63, "1 eV": 48, "1.25 eV": 35, "1.5 eV": 30, "2 eV": 20, "3 eV": 15, "5 eV": 7.0}, "plasmonic_quality_−ε1/ε2_at_633_nm": 0.06, "colour_CIELAB": {"L*": 79, "a*": -1, "b*": -1, "C*": 1}, "sunlight_absorbed_by_an_opaque_piece_percent": 38, "daylight_through_a_10_nm_film_percent": 21, "width_of_hyperbolic_range_eV": 0.0, "absorption_of_a_small_sphere_in_water_um2_per_um3": {"400 to 700 nm": 14, "700 to 1350 nm": 4.5}, "mean_interband_ε2_from_800_to_2500_nm": 50}, "ground_state": {"method": "r²SCAN", "program": "dft", "energy_above_hull_meV_per_atom": 25, "magnetic_order": "none"}, "notes_on_the_results": {"notes": ["The free electrons' plasma energy is 3.08 eV (3.1 across c and 2.9 along c). The mean ε₁ first rises through zero at 2.11 eV, but with an ε₂ of 20 that is too damped to count as a plasmon. The lowest zero that is sharp, or has little loss, is the plasmon at 15.99 eV.", "Up to 8 eV, the mean ε₂ of the transitions between bands has a local peak of 9.0 at 6.4 eV. It is already over 1 at 0.3 eV, the lowest energy that is looked at, so no onset is given. A clear window, in which it stays under 1 just above the plasmon, is looked for only where the plasmon lies under 5 eV.", "At 633 nm, depending on the polarisation, it reflects 53% across c and 56% along c, a contrast of 3 points.", "The absorption of a small sphere of it in water has no strong, clear peak between 0.5 and 5 eV, but rises to 73 μm² per μm³ by 5 eV. The sphere's plasmon needs ε₁ near −3.5 and a small ε₂.", "From 2.00 eV to 2.26 eV, ε₁ is negative for one polarisation and positive for another. But to count as hyperbolic it has to be larger in size than ε₂ in both, and no such range is 0.05 eV wide. Within that stretch it comes nearest at 2.08 eV, where ε is 0.88 + 20i across c and −1.9 + 20i along c.", "The remaining notes are on the crystal's structure and ground state.", "Learned potentials relaxed some other structures of this formula and put them higher, and DFT didn't calculate them, so one may still be lower."]}, "run_times": {"this_property": ["r²SCAN single point with independent-particle optics (8 atoms, 384 k-points, 192-point k-mesh for the optics, 126 bands, k·p interpolation between the k-points): 74 s on 4 vCPUs (AMD EPYC)."]}}